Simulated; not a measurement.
{"formula": "Rb2ThTeO6", "space_group": "Fm-3m", "property": "relaxed structure and formation energy", "method": {"name": "r²SCAN", "program": "our DFT code", "known_error": "On oxides and halides in our tests, it missed measured formation enthalpies by 0.07 eV per atom and volumes by 1% on average. Its competing phases and elements may have used any of our builds. Put on one zero, their energies agreed within 0.13 meV per atom in nine of ten, but about one magnetic run in fifty ended in another state."}, "notes": ["A learned potential took the relaxation's first steps, and DFT finished it. No distortion of lower symmetry was looked for, except any that an order of spins or orbitals brings, so the crystal may be unstable against one.", "The values with spin–orbit coupling rest on a further run, with no atom moved. All the others leave it out. In our tests on ThN and ThTe, the coupling raised the formation energy by 0.01 eV per atom in our DFT code, but by 0.06 and 0.03 in VASP.", "The hull is built from a list of measured and predicted phases of these elements, in the same method. Most of those were relaxed by a learned potential and then loosely by DFT, which in a few left the potential's cell as it was.", "In our tests the cohesive energies of Th to Cm missed by up to 1 eV per atom.", "The formation energy is relative to bcc Rb, fcc Th, trigonal Te and O₂ molecules.", "Our list of phases has no other structure of this formula, so none was compared.", "Thorium has no stable isotope, so this crystal is radioactive.", "The gap in r²SCAN is typically 20 to 30% too narrow, by our tests."], "structure": {"cell": {"a": 8.504}, "sites": [["Rb", "8c", 0.25, 0.25, 0.25], ["Th", "4a", 0, 0, 0], ["Te", "4b", 0.5, 0.5, 0.5], ["O", "24e", 0.2713, 0, 0]], "relaxed_in": "r²SCAN", "before_relaxation": {"source": "a calculated one from the Alexandria database", "space_group": "Fm-3m", "cell": {"a": 8.58}, "sites": [["Rb", "8c", 0.25, 0.25, 0.25], ["Th", "4a", 0, 0, 0], ["Te", "4b", 0.5, 0.5, 0.5], ["O", "24e", 0.2698, 0, 0]]}}, "values": {"formation_energy_eV_per_atom": -2.344, "energy_above_hull_meV_per_atom": 0, "cohesive_energy_eV_per_atom": 5.02, "band_gap_eV": 3.73, "gap_is_direct": false, "least_direct_gap_eV": 3.76, "density_g_per_cm3": 6.77, "volume_Å3_per_atom": 15.38, "magnetic_order": "none", "formation_energy_with_spin_orbit_eV_per_atom": -2.338, "band_gap_with_spin_orbit_eV": 3.74, "least_direct_gap_with_spin_orbit_eV": 3.78, "dimensions_of_bonding": 3, "is_polar": false, "nearest_neighbours_Å": {"Te–O": 1.95, "Th–O": 2.31, "Rb–O": 3.01}, "neighbours": {"Rb": "12 O at 3.01 Å [RbO₁₂ cuboctahedron]", "Th": "6 O at 2.31 Å [ThO₆ octahedron]", "Te": "6 O at 1.95 Å [TeO₆ octahedron]", "O": "1 Te at 1.95 Å, 1 Th at 2.31 Å and 4 Rb at 3.01 Å"}, "shortest_distances_of_other_pairs_Å": {"Rb–Th": 3.68}, "lowest_mixture_of_other_formulas": [{"formula": "Rb2TeO4", "space_group": "P4_122", "share_of_atoms": 0.7, "formation_energy_eV_per_atom": -1.517, "structure_is_by_analogy": true}, {"formula": "ThO2", "space_group": "Fm-3m", "share_of_atoms": 0.3, "formation_energy_eV_per_atom": -4.194, "structure_is_from": "the Materials Project"}], "energy_above_that_mixture_meV_per_atom": -24}, "notes_on_the_results": {"notes": ["Through its 6 O, Th shares corners with 6 Te. Through its 6 O, Te shares corners with 6 Th. That count leaves out Rb.", "The relaxed crystal is itself among the listed phases, one from Alexandria.", "No moments survive from a start with parallel spins.", "The band gap is indirect, from Γ to X. The least direct gap lies at X."]}, "run_times": {"relaxation_and_ground_state": ["The learned potential PET-MAD, first guess at the structure, which DFT may not use (10 atoms): 15 s on 4 vCPUs (AMD EPYC).", "Our DFT code, r²SCAN single point, 3 runs (10 atoms): from 4 s (6×6×6 k-mesh) to 5 s (4×4×4 k-mesh, spin-polarised) on 4 vCPUs (AMD EPYC), summing to 13 s.", "Our DFT code, r²SCAN relaxation (10 atoms, 4×4×4 k-mesh, 5 steps): 7 s on 4 vCPUs (AMD EPYC).", "Our DFT code, r²SCAN single point with band energies, 2 runs (10 atoms, 4×4×4 k-mesh): 5 s (bands at 12 k-points) and 6 s (bands at 32 k-points) on 4 vCPUs (AMD EPYC).", "Our DFT code, r²SCAN+SOC single point with band energies (10 atoms, 4×4×4 k-mesh, bands at 8 k-points): 9 s on 4 vCPUs (AMD EPYC).", "Together these used 3.7 vCPU-minutes."]}}